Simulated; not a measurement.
{"formula": "Ba6SrIr", "space_group": "C2/c", "property": "electric field gradients and quadrupole couplings", "method": {"name": "r²SCAN", "program": "our DFT code", "known_error": "In our tests on 74 crystals, none a known magnet or with a U, 83 quadrupole couplings lay typically 10% from the measured ones, but small ones can be far off, and in four salts with nearly degenerate d orbitals Fe's Mössbauer splittings were mostly 1.6 to 3 times too large."}, "notes": ["The gradients are for atoms at rest. Vzz is the tensor's principal value of largest size. A coupling is the size of eQVzz/h, for the isotope's tabulated quadrupole moment Q (Stone, IAEA, INDC(NDS)-0833, 2021). A site's number counts its element's sites in the structure's order. The gradients are calculated with harder PAW data than usual, which can change the gradients at elements other than Ir by about a tenth.", "Spin–orbit coupling is left out, which can move the gradients at and beside Ir. In our tests it moved some heavy elements' by next to nothing, and Bi's in Bi₂Se₃ by over half.", "The gradient at Ir is less sure than the known error says. In our repeats of gradients over 0.3 × 10²¹ V/m² that passed our other checks, our DFT code's and VASP's sizes differed by over a quarter at 17 of 48 sites of Ni and 12 of 44 of Ir, against 4% of all others.", "The remaining notes are on the crystal's structure and ground state.", "r²SCAN can give a metal moments that are too large, or that the real one lacks, and can choose the wrong order."], "caution": "Some of these results are doubtful; see the notes after them.", "values": {"sites": {"Ba1": {"Vzz_1e21_V_per_m2": -3.31, "asymmetry": 0.82, "isotope": "137Ba", "quadrupole_coupling_size_MHz": 18.9, "highest_NQR_line_MHz": 10.4}, "Ba2": {"Vzz_1e21_V_per_m2": -3.5, "asymmetry": 0.58, "isotope": "137Ba", "quadrupole_coupling_size_MHz": 20.0, "highest_NQR_line_MHz": 10.5}, "Ba3": {"Vzz_1e21_V_per_m2": -2.48, "asymmetry": 0.87, "isotope": "137Ba", "quadrupole_coupling_size_MHz": 14.2, "highest_NQR_line_MHz": 7.93}, "Sr": {"Vzz_1e21_V_per_m2": -0.63, "asymmetry": 0.26, "isotope": "87Sr", "quadrupole_coupling_size_MHz": 4.61, "highest_NQR_line_MHz": 0.764}}}, "structure": {"cell": {"a": 15.558, "b": 7.872, "c": 15.459, "beta": 101.79}, "sites": [["Ba", "8f", 0.0807, 0.0967, 0.8956], ["Ba", "8f", 0.1474, 0.4371, 0.534], ["Ba", "8f", 0.2162, 0.0891, 0.1684], ["Sr", "4e", 0, 0.4076, 0.25], ["Ir", "4c", 0.25, 0.25, 0]], "relaxed_in": "r²SCAN", "starting_structure": "a calculated one from the Alexandria database"}, "ground_state": {"method": "r²SCAN", "program": "our DFT code", "energy_above_hull_meV_per_atom": 0, "magnetic_order": "ferromagnetic", "kind_of_order_is_decided_in_this_method": false}, "notes_on_the_results": {"notes": ["The run for the nuclei lost most of the crystal's weak moments, so its values aren't those of the magnetic state.", "At Ir, a coarser mesh of k-points changes the gradient by 7%.", "By Löwdin's projections, Ir's d orbitals hold 8.29 electrons, and dxy + dx²−y² − (dxz + dyz)/2 − dz² is 0.00, with z along the axis of Vzz. These counts move charge from anions to cations, so they compare only between sites with like neighbours, and to about 0.03 electron. A positive imbalance makes Vzz more positive, but uneven p orbitals, which aren't counted, often outweigh it.", "At Ba1, Ba2, Ba3 and Sr, a coarser mesh of k-points may change the gradient by up to a quarter, or by 0.04 × 10²¹ V/m² where it is small.", "Where the asymmetry is near 1, Vzz's sign and axis say little.", "The remaining notes are on the crystal's structure and ground state.", "The magnetic order is undecided, since a rougher run with opposed spins, which are slight within the atomic spheres, ended near or below parallel spins and wasn't followed up."]}, "run_times": {"this_property": ["Our DFT code, r²SCAN single point with electric field gradients, 2 runs (16 atoms, spin-polarised, 800 eV cutoff): 26 min (120 k-points) and 79 min (240 k-points) on 16 vCPUs (AMD EPYC).", "Our DFT code, r²SCAN single point, 2 runs (16 atoms, 120 k-points, spin-polarised): 8.5 to 8.7 min each on 16 vCPUs (AMD EPYC).", "Together these used 33 vCPU-hours."]}}